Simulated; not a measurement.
{"formula": "CuAlSnS4", "space_group": "Imma", "property": "Mössbauer parameters", "of": {"nucleus": "119Sn"}, "method": {"name": "r²SCAN", "program": "dft", "known_error": "In our tests its isomer shifts missed 27 measured ones by 0.12 mm/s on average, and its splittings were typically a quarter off, and too large for tin(II)."}, "notes": ["The parameters are for atoms at rest. Velocities are for the γ ray of 23.87 keV. The splitting has the sign of eQVzz, for the excited level's tabulated quadrupole moment Q of −132 mb (Stone, IAEA, INDC(NDS)-0833, 2021).", "The isomer shift is against CaSnO₃ or SnO₂, from the density at the nucleus by a straight line that is fitted to the measured shifts of 27 sites. How well it ranks similar crystals hasn't been tested.", "Spin–orbit coupling is left out, which can move the gradients at and beside Sn. In our tests it moved some heavy elements' by next to nothing, and Bi's in Bi₂Se₃ by over half.", "The remaining notes are on the crystal's structure and ground state.", "r²SCAN puts Cu's and Ag's filled d levels too high, so such a compound's gap is typically 0.6 to 1.1 eV too narrow, and can close."], "values": {"sites": {"Sn": {"isomer_shift_mm_per_s": 1.23, "quadrupole_splitting_mm_per_s": 0.21, "Vzz_1e21_V_per_m2": -2.46, "asymmetry": 0.4, "Vzz_axis": "at 14° to its shortest bond (to S)"}}}, "structure": {"cell": {"a": 7.151, "b": 7.288, "c": 10.189}, "sites": [["Cu", "4e", 0, 0.25, 0.6333], ["Al", "4c", 0.25, 0.25, 0.25], ["Sn", "4a", 0, 0, 0], ["S", "8h", 0, 0.0212, 0.2492], ["S", "8i", 0.2493, 0.25, 0.4903]], "relaxed_in": "r²SCAN", "starting_structure": "a calculated one from the Materials Project"}, "ground_state": {"method": "r²SCAN", "program": "dft", "energy_above_hull_meV_per_atom": 0, "magnetic_order": "none"}, "notes_on_the_results": {"notes": ["By Löwdin's projections, Sn's valence shell holds 1.19 s and 1.97 p electrons, of which the p orbital along the axis of Vzz holds 0.66 electrons, and the two across it 0.65 each on average. These counts move charge from anions to cations, so they compare only between sites with like neighbours, and to about 0.03 electron. In our tests an imbalance of under 0.2 electron followed the gradient poorly. In a few test crystals an s electron was worth about +3.6 mm/s of shift, and a p electron −0.4."]}, "run_times": {"this_property": ["r²SCAN single point with electric field gradients (14 atoms, 144 k-points): 11 s on 4 vCPUs (AMD EPYC).", "r²SCAN single point (14 atoms, 144 k-points): 19 s on 4 vCPUs (AMD EPYC).", "Together these used 2.0 vCPU-minutes."]}}